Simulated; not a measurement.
{"formula": "CsInNpF6", "space_group": "P312", "property": "band gap", "method": {"name": "HSE06, without phonons or spin–orbit coupling", "program": "dft", "known_error": "We have no test on such magnets, and in our tests on four magnetic dioxides of actinides HSE06 missed the measured gap by 0.3 eV on average."}, "notes": ["Whether the gap is direct is judged in the zone of the magnetic cell, which is twice as large as the crystal's primitive cell and folds its bands.", "Spin–orbit coupling, which is left out, splits a partly filled f shell, and may change this gap markedly.", "The remaining notes are on the crystal's structure and ground state.", "A partly filled 5f shell has several states in r²SCAN, and a calculation can end in one that is up to 0.1 eV per atom above the lowest, with another gap and another ranking of the magnetic orders.", "The ground state's moments on neptunium are the spins alone, without the orbital moments that spin–orbit coupling brings. The real moments on neptunium, and their order, may be quite different, or they may vanish.", "r²SCAN puts the filled 5f levels of neptunium too high and the empty ones too low, so the real gap may be much wider than r²SCAN's, as it was by 1.5 to 2 eV in our tests of three dioxides.", "r²SCAN can choose the wrong magnetic order, or give one to a crystal that really has none."], "caution": "Some of these results are doubtful; see the notes after them.", "values": {"band_gap_eV": 3.85, "gap_type": "direct", "least_direct_gap_eV": 3.85, "band_gap_with_spin_orbit_eV": null}, "structure": {"cell": {"a": 6.8, "c": 5.617}, "sites": [["Cs", "1a", 0, 0, 0], ["In", "1d", "1/3", "2/3", 0.5], ["Np", "1f", "2/3", "1/3", 0.5], ["F", "6l", 0.402, 0.0591, 0.7086]], "relaxed_in": "r²SCAN", "starting_structure": "a calculated one from the Alexandria database"}, "ground_state": {"method": "r²SCAN", "program": "dft", "energy_above_hull_meV_per_atom": 179, "band_gap_eV": 1.7, "band_gap_with_spin_orbit_eV": 1.94, "magnetic_order": "antiferromagnetic", "kind_of_order_is_decided_in_this_method": false}, "notes_on_the_results": {"notes": ["HSE06's state is the lower of two that were found with the d or f orbitals filled differently, by 16 meV per atom.", "HSE06 with spin–orbit coupling isn't set up here for magnets. The change that the coupling makes in r²SCAN would leave a gap of 4.08 eV, but what it does to this partly filled shell there needn't hold in HSE06.", "The remaining notes are on the crystal's structure and ground state.", "The magnetic order is undecided, since the states that were compared may fill their orbitals differently.", "An earlier run with moments ended about 23 meV per atom below the ground state that is given, in a state of the electrons that the final runs didn't find again. So the crystal's energy is probably too high by about that, and the differences between its magnetic orders are in doubt."]}, "run_times": {"this_property": ["HSE06 single point with band energies, 2 runs (18 atoms, 18 k-points, bands at 4 k-points, spin-polarised): 11 to 13 min each on 16 vCPUs (Intel Xeon).", "PBEsol+U single point, 2 runs (18 atoms, 12 k-points, spin-polarised): 23 to 65 s each on 4 vCPUs (Intel Xeon).", "PBEsol+U search for the lowest filling of the orbitals (18 atoms, 12 k-points, spin-polarised, light settings): 5.3 min on 4 vCPUs (Intel Xeon).", "Together these used 6.8 vCPU-hours."]}}